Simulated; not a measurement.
{"formula": "TiNb6Mn2", "space_group": "C2/m", "property": "Bader charges", "method": {"name": "r²SCAN, with Bader's analysis of the density", "program": "our DFT code", "known_error": "In our tests on over 100 crystals, our DFT code's and VASP's mean charges of an element differed by 0.01 e in the median, and by about 0.3 e at most, in perchlorates, where our DFT code's match a calculation with all the electrons."}, "notes": ["Sites are numbered by element in the order of the structure's list, and are given only where an element's atoms differ by 0.05 e or more.", "A Bader charge is not an oxidation state: in a salt it's usually smaller, and in an alloy it also counts how the atoms share the space.", "Our own script averages the atoms' charges, and gives any maximum of the density on a bond between two like atoms of a non-metal or metalloid to those atoms.", "Electrons between the atoms, as in an electride, count as an atom's unless the density has a maximum there.", "The remaining notes are on the crystal's structure and ground state.", "r²SCAN can give a metal moments that are too large, or that the real one lacks, and can choose the wrong order."], "values": {"mean_charges_e": {"Ti": 1.0, "Nb": 0.02, "Mn": -0.55}, "charges_of_unlike_sites_e": {"Nb1": 0.07, "Nb2": -0.12, "Nb3": 0.1}, "mean_basin_volumes_Å3": {"Ti": 11.9, "Nb": 17.8, "Mn": 16.6}}, "structure": {"cell": {"a": 10.092, "b": 3.307, "c": 9.611, "beta": 108.48}, "sites": [["Ti", "2a", 0, 0, 0], ["Nb", "4i", -0.0083, 0, 0.3264], ["Nb", "4i", 0.325, 0, 0.1088], ["Nb", "4i", 0.3318, 0, 0.4456], ["Mn", "4i", 0.3395, 0, 0.7786]], "relaxed_in": "r²SCAN", "starting_structure": "a calculated one from the Alexandria database"}, "ground_state": {"method": "r²SCAN", "program": "our DFT code", "energy_above_hull_meV_per_atom": 79, "magnetic_order": "antiferromagnetic"}, "run_times": {"this_property": ["Our DFT code, r²SCAN single point with Bader charges (18 atoms, 320 k-points, spin-polarised): 2.0 min on 16 vCPUs (AMD EPYC)."]}}